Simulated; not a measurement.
{"material": "amorphous Hf₄₂Ti₂₄Si₁₉Al₁₅ oxide", "nominal_atomic_percent": {"Al": 5.13, "Hf": 14.36, "O": 65.81, "Si": 6.5, "Ti": 8.21}, "how_its_cells_were_made": "The learned potential PET-MAD-S 1.6 cooled 6 melts of about 99 atoms (starting temperature 3800 to 4200 K) at 83 to 93 K/ps, with its pressure corrected to DFT's, to 45% of their starting temperature, and then to 300 K in a few ps. VASP, in r²SCAN+rVV10 without spin, then relaxed each glass's atoms and volume at 0 K. Springs kept the hot anions from pairing. So fast a quench leaves more disorder than a real glass has, and the composition may really crystallise or unmix.", "cell": "Number 3 of 6. One cell's values scatter about the glass's.", "atoms_in_the_cell": {"Al": 6, "Hf": 14, "O": 65, "Si": 6, "Ti": 8}, "structure": {"method": "A learned potential's quench, last relaxed in r²SCAN+rVV10 by our DFT code.", "cubic_cell_side_angstrom": 10.665, "positions_angstrom": {"Al": [[9.91, 5.72, 10.35], [8.14, 0.03, 7.29], [9.42, 10.66, 4.71], [9.19, 2.67, 9.28], [5.01, 0.32, 7.29], [6.86, 6.45, 0.87]], "Hf": [[2.44, 0.24, 10.55], [5.83, 9.64, 9.8], [6.57, 2.16, 5.31], [3.22, 5.48, 1.0], [8.16, 7.52, 8.79], [2.1, 10.36, 5.14], [0.95, 8.39, 7.79], [1.85, 6.42, 5.33], [5.27, 3.22, 2.39], [0.13, 0.58, 1.88], [9.62, 5.63, 6.84], [5.17, 2.57, 9.91], [8.39, 3.15, 1.47], [4.57, 8.15, 6.37]], "O": [[9.11, 0.98, 8.43], [0.29, 6.88, 0.51], [9.5, 1.91, 2.67], [1.48, 9.34, 1.69], [6.9, 7.9, 1.84], [3.38, 4.75, 5.37], [4.73, 2.0, 6.77], [7.24, 3.1, 3.42], [1.85, 8.42, 4.22], [5.18, 6.66, 7.49], [7.18, 5.04, 1.93], [9.58, 4.55, 2.61], [4.19, 4.98, 2.86], [1.85, 8.86, 9.63], [8.53, 1.48, 5.02], [6.32, 8.46, 5.38], [2.59, 7.63, 6.93], [1.16, 10.04, 6.83], [1.85, 1.3, 1.41], [8.52, 9.51, 3.73], [3.59, 9.74, 3.09], [9.07, 9.74, 6.16], [8.41, 6.82, 4.09], [3.13, 6.01, 9.67], [9.15, 1.62, 0.17], [6.27, 7.63, 9.66], [4.39, 1.47, 2.2], [7.44, 2.97, 9.03], [4.37, 10.05, 0.62], [8.36, 6.54, 10.6], [3.93, 6.99, 4.7], [6.64, 0.45, 6.48], [8.38, 7.31, 6.79], [3.95, 10.12, 5.96], [0.99, 5.97, 3.63], [0.82, 3.37, 3.71], [7.82, 5.41, 8.13], [9.44, 4.04, 10.55], [2.23, 2.9, 7.27], [4.82, 9.35, 8.09], [6.51, 2.56, 0.83], [10.2, 3.56, 8.05], [0.17, 7.22, 6.25], [5.25, 5.96, 0.39], [10.16, 6.34, 8.68], [0.38, 0.09, 10.39], [6.19, 10.38, 2.69], [1.43, 4.64, 1.41], [5.74, 0.81, 8.99], [4.9, 2.85, 4.39], [4.15, 3.64, 0.66], [9.56, 9.59, 1.23], [0.04, 2.28, 5.89], [6.1, 5.42, 4.56], [7.42, 10.22, 0.3], [3.05, 7.29, 1.92], [6.89, 3.6, 6.54], [0.81, 4.83, 6.32], [9.86, 8.77, 9.3], [7.65, 9.55, 8.58], [8.99, 4.43, 5.17], [3.4, 1.58, 9.61], [2.58, 1.57, 4.86], [5.39, 4.3, 8.73], [0.33, 0.11, 3.93]], "Si": [[2.51, 8.54, 2.72], [0.73, 3.3, 6.95], [4.68, 10.58, 2.19], [6.9, 4.12, 8.04], [4.5, 5.49, 4.39], [0.58, 4.67, 2.77]], "Ti": [[7.67, 9.43, 2.06], [0.43, 8.6, 0.22], [8.03, 8.25, 5.2], [3.43, 2.79, 5.78], [9.06, 10.53, 10.0], [9.83, 2.9, 4.4], [4.83, 6.14, 9.2], [7.77, 5.19, 3.76]]}}, "density": {"method": "The volume that VASP's r²SCAN+rVV10 gave after the learned potential's quench.", "known_error": "It was 4% from the measured density (root mean square) in 45 oxide glasses and dense films.", "g_per_cm3": 5.82}, "thermal_conductivity": {"method": "Calculated by the harmonic theory of Allen and Feldman, in r²SCAN+rVV10 without spin, by our plane-wave PAW DFT code. That relaxed the cell's atoms again at its volume, to 0.003 eV/Å, and found its force constants by perturbation theory, at 500 eV and Γ. They were interpolated to 4×4×4 wavevectors, with the long-ranged forces of the Born charges. A mode's diffusivity sums its couplings to the others by the heat flux, and we gave that sum's delta function a Gaussian's standard deviation of 1.3 meV, which is four spacings of the lower half of the modes. The modes have Bose–Einstein statistics, and the structure is frozen at every temperature. Anharmonicity, the long free paths of sound waves, any electrons' heat and a film's interfaces are left out.", "known_error": "It usually reads low, and it failed its check on films. For about 55 bulk oxide glasses at room temperature, it gave a median 0.8 of the measured value, and 0.65 to 1.1 for eight in ten. About a quarter of those were measured as diffusivities, which we multiplied by our own heat capacities. For 19 oxide and nitride films the median was 0.8 too, but that range was 0.5 to 1.6, and it predicted the changes between one laboratory's films no better than assuming none. In–Zn and In–Ga–Zn oxides read 0.45 to 0.75, and no oxide of Hf or Zr could be checked. Other temperatures are nearly unchecked, and the cold values can be much lower still, as Si₃N₄'s was at 100 K.", "at_300_k_w_per_m_k": 0.772, "along_x_y_and_z_at_300_k_w_per_m_k": [0.752, 0.801, 0.764], "by_temperature_w_per_m_k": {"100 K": 0.348, "150 K": 0.5, "200 K": 0.618, "250 K": 0.707, "300 K": 0.772, "400 K": 0.859, "500 K": 0.909, "600 K": 0.94}}, "dielectric_response": {"method": "Perturbation theory in r²SCAN+rVV10 by our DFT code, on a shifted 2×2×2 mesh, with the ions' part from the harmonic modes at Γ. One soft mode can dominate that part in a cell.", "known_error": "These weren't themselves checked against measurements. In 356 oxide cells both constants were a median 2% above those of a method in VASP, whose static constant erred by about 25% against measured oxides. That one was 1.6 to 1.8 times too high for five of nine films with much La or Zr, and only 0.4 to 0.6 of the four highest measured constants, those of Nb₂O₅, SrTa₂O₆, LaLuO₃ and a bismuth borate.", "electronic_dielectric_constant": 3.8, "static_dielectric_constant": 12.9, "mean_born_charges_e": {"Al": 3.02, "Hf": 4.85, "O": -2.2, "Si": 3.61, "Ti": 4.4}}, "run_times": ["r²SCAN+rVV10 relaxation, perturbation theory with a field and Allen–Feldman sums in our DFT code (99 atoms): 564 s on 16 vCPUs (AMD EPYC)."]}